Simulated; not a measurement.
{"reaction": "BMe2(vinyl) → BMe2 + vinyl", "what": "Loss of vinyl from dimethyl(vinyl)borane as a radical, in the gas", "ligands": {"Me": "methyl", "vinyl": "vinyl"}, "about": "Each species is calculated as one uncharged molecule in vacuum, in its lowest form found, whatever its form in a real solid, liquid or vapour. Molecules are chosen to fill series, and some have never been made.", "series": ["Loss of vinyl from MMe2(vinyl) as a radical, in the gas", "Loss of X from BMe2X as a radical, in the gas", "Loss of vinyl from B(vinyl)Z2 as a radical, in the gas"], "method": {"program": "The DFT code, in Gaussian basis sets, with all electrons and scalar relativity (X2C).", "structures": "Shapes, conformers and spins were searched with the learned potential OrbMol-v2. The lowest few of each spin were then relaxed in PBE0-D3(BJ), which also gave the harmonic vibrations. That used x2c-TZVPPall on C and H, and the energies' basis on other atoms.", "energies": "Single points on those structures, each with a search for lower electronic states, in x2c-TZVPPall (quadruple zeta from K on) with added diffuse functions, and with no counterpoise correction. Open shells are unrestricted, and so is a singlet where that lowers it. Each species has the spin that is lowest in ωB97M-V, which is the main method. ωB97M(2) is a double hybrid.", "CCSD(T)": "On restricted Hartree–Fock orbitals, in x2c-TZVPPall, plus MP2's change on going to x2c-QZVPPall with added diffuse functions. Hf to Hg instead have cc-pwCVTZ-PP and cc-pwCVQZ-PP, with core potentials. The valence is correlated, with any shells just under it, and the rest is frozen. It isn't extrapolated to a complete basis.", "thermal_terms": "An ideal gas at 1 bar, of rigid rotors with PBE0-D3(BJ)'s unscaled harmonic vibrations. The entropy of modes under about 100 cm⁻¹ is damped by Grimme's formula. Only one conformer counts, so entropies and free energies of floppy molecules are rough. All the methods share these terms, and the spin–orbit shift.", "charges_and_bond_orders": "Intrinsic charges and spin populations come from the DFT code's own form of intrinsic atomic orbitals, and bond orders are Wiberg–Mayer indices in similar orbitals.", "spin_orbit_coupling": "Only degenerate radicals' first-order lowering is counted, from their PBE0 orbitals, or for a free atom from the DFT code's built-in PBE atom."}, "check_against_measurements": "This reaction counts as unchecked, as the check had too few cases like it. On 36 measured main-group bond enthalpies (nearly all to H, halogens or alkyls, and none of them to Ga or In), ωB97M-V is off by a mean of 10 kJ/mol (3.1%), and passes the marks that were set beforehand.", "check_of_the_search": "Of 139 random reactions that were searched again, with 2.5 times the effort and other random starts, 0 of 263 species and 2 of 32 saddles came out over 4 kJ/mol lower. The largest fall in a barrier was 41 kJ/mol (13%). The reaction enthalpies moved by a mean of 0.1 kJ/mol (0.04%). That leaves out 1 whose repeat hadn't ended.", "products_less_reactants": {"enthalpy_at_298_K_kJ_per_mol": {"ωB97M-V": 481.4, "PBE0-D3(BJ)": 462.1, "r²SCAN-D4": 440.8, "ωB97M(2)": 482.7, "CCSD(T)": 474.8}, "agreement": "The 5 values agree on its sign. They span 42 kJ/mol, or 9% of ωB97M-V's.", "its_parts_kJ_per_mol": {"ωB97M-V electronic energy": 500.9, "spin–orbit shift": 0.0, "PBE0-D3(BJ) zero-point energy": -23.9, "heating to 298 K": 4.4}, "PBE0-D3(BJ)_entropy_at_298_K_J_per_mol_K": 181, "ωB97M-V_Gibbs_energy_at_1_bar_kJ_per_mol": {"298 K": 427, "500 K": 389, "700 K": 351}, "D3(BJ)_dispersion's_part_of_PBE0's_value_kJ_per_mol": 8.1}, "the_broken_bond_in_PBE0-D3(BJ)": {"ligand": "vinyl", "distances_Å": {"B–C": 1.558}, "bond_order": 1.03, "relaxed_force_constant_N_per_m": 389, "ligand's_intrinsic_charge_e": -0.09, "ligand's_Bader_charge_e": -0.68, "electronic_energy_to_part_the_unrelaxed_fragments_kJ_per_mol": 511, "their_relaxation_afterwards_kJ_per_mol": {"the rest": -7, "the ligand": -22}}, "ceilings_on_the_rate": {"method": "A rough ceiling, as no path was searched: the equilibrium constant, times the rate at which the two products would rejoin if every collision of hard spheres 5 Å across did so, and at most kT/h. A barrier to rejoining, a change of spin or the need to line up makes the real rate lower, perhaps by powers of ten. It's the forward rate alone, in the high-pressure limit, so a small molecule at a reactor's pressure can be far slower, and a surface far faster. The rates aren't checked against measurements, and an error of 10 kJ/mol changes one 8-fold at 300 °C. The methods share their entropies, whose error can be tenfold too, and isn't in the spread.", "200 °C": {"log10_of_the_rate_per_s": {"ωB97M-V": -33.5, "PBE0-D3(BJ)": -31.4, "r²SCAN-D4": -29.1, "ωB97M(2)": -33.7, "CCSD(T)": -32.8}, "spread_across_methods_in_powers_of_ten": 4.6, "in_ωB97M-V": {"set_by": "the products' parting", "ΔH_kJ_per_mol": 482, "log10_of_the_prefactor_of_exp(−ΔH/RT)_per_s": 19.6}}, "300 °C": {"log10_of_the_rate_per_s": {"ωB97M-V": -24.2, "PBE0-D3(BJ)": -22.5, "r²SCAN-D4": -20.5, "ωB97M(2)": -24.4, "CCSD(T)": -23.6}, "spread_across_methods_in_powers_of_ten": 3.8, "in_ωB97M-V": {"set_by": "the products' parting", "ΔH_kJ_per_mol": 481, "log10_of_the_prefactor_of_exp(−ΔH/RT)_per_s": 19.6}}, "400 °C": {"log10_of_the_rate_per_s": {"ωB97M-V": -17.7, "PBE0-D3(BJ)": -16.2, "r²SCAN-D4": -14.6, "ωB97M(2)": -17.8, "CCSD(T)": -17.2}, "spread_across_methods_in_powers_of_ten": 3.2, "in_ωB97M-V": {"set_by": "the products' parting", "ΔH_kJ_per_mol": 481, "log10_of_the_prefactor_of_exp(−ΔH/RT)_per_s": 19.6}}}, "species": [{"species": "BMe2(vinyl)", "name": "dimethyl(vinyl)borane", "formula": "C4H9B", "spin": "singlet", "starts_relaxed": {"by the learned potential": 32, "by DFT, until clearly higher": 1}, "in_PBE0-D3(BJ)": {"bonds_to_the_centre": [{"ligand": "Me", "count": 2, "distances_Å": {"B–C": 1.568}, "bond_order": 1.03, "relaxed_force_constant_N_per_m": 366, "ligand's_intrinsic_charge_e": -0.13}, {"ligand": "vinyl", "count": 1, "distances_Å": {"B–C": 1.558}, "bond_order": 1.03, "relaxed_force_constant_N_per_m": 389, "ligand's_intrinsic_charge_e": -0.09}], "angles_degrees": {"C–B–C": [118, 119, 122]}, "centre's_charge_e": {"intrinsic": 0.36, "Bader": 2.01}, "dipole_moment_D": 0.36, "highest_filled_level_eV": -8.06, "orbital_gap_eV": 6.68, "zero_point_energy_kJ_per_mol": 313.4, "entropy_at_298_K_J_per_mol_K": 344, "strongest_harmonic_infrared_bands_[cm⁻¹,km/mol]": [[1154, 83], [1209, 57], [1323, 54], [1334, 91], [1452, 56]], "atoms_Å": "B 0.000 0.000 0.000; C 1.441 -0.439 -0.436; H 2.228 0.012 0.174; H 1.601 -0.050 -1.452; H 1.597 -1.518 -0.483; C -1.171 -1.040 -0.055; H -0.987 -1.797 0.718; H -2.177 -0.650 0.098; H -1.152 -1.593 -1.000; C -1.395 1.984 0.813; C -0.214 1.474 0.458; H -1.514 3.015 1.132; H -2.298 1.383 0.801; H 0.644 2.144 0.499"}}, {"species": "BMe2", "name": "dimethylboron", "formula": "C2H6B", "spin": "doublet", "⟨S²⟩_in_ωB97M-V": 0.751, "starts_relaxed": {"by the learned potential": 16, "by DFT, until clearly higher": 1}, "in_PBE0-D3(BJ)": {"bonds_to_the_centre": [{"ligand": "Me", "count": 2, "distances_Å": {"B–C": 1.544}, "bond_order": 1.09, "relaxed_force_constant_N_per_m": 382, "ligand's_intrinsic_charge_e": -0.12}], "angles_degrees": {"C–B–C": [129]}, "centre's_charge_e": {"intrinsic": 0.25, "Bader": 1.37}, "centre's_intrinsic_spin_population": 0.91, "dipole_moment_D": 1.06, "highest_filled_level_eV": -4.94, "orbital_gap_eV": 4.09, "zero_point_energy_kJ_per_mol": 193.3, "entropy_at_298_K_J_per_mol_K": 291, "strongest_harmonic_infrared_bands_[cm⁻¹,km/mol]": [[1009, 20], [1174, 29], [1328, 125], [1450, 16], [3056, 39]], "atoms_Å": "B 0.000 0.000 0.000; C -0.591 -1.391 -0.316; H -1.678 -1.278 -0.183; H -0.285 -2.186 0.365; H -0.435 -1.714 -1.353; C 0.295 1.178 -0.953; H -0.325 1.179 -1.859; H 1.333 1.023 -1.287; H 0.269 2.165 -0.491"}}, {"species": "vinyl", "name": "vinyl radical", "formula": "C2H3", "smiles": "[CH]=C", "spin": "doublet", "⟨S²⟩_in_ωB97M-V": 0.762}], "run_times": ["search over shapes, conformers and spins, with the learned potential OrbMol-v2, 3 runs (5 to 14 atoms): 14 to 47 s each on 4 vCPUs (AMD EPYC).", "PBE0-D3(BJ) relaxations and vibrations, in the DFT code, 3 runs (5 to 14 atoms): 19 to 60 s each on 4 vCPUs (AMD EPYC).", "single points in four functionals, with PBE0's charges and bond orders, in the DFT code, 3 runs (5 to 14 atoms): 16 to 65 s each on 4 vCPUs (AMD EPYC).", "CCSD(T) in a triple-zeta basis, and MP2 in a quadruple-zeta one, in the DFT code (14 atoms): 41 s on 16 vCPUs (AMD EPYC).", "CCSD(T) in a triple-zeta basis, and MP2 in a quadruple-zeta one, in the DFT code (9 atoms): 32 s on 8 vCPUs (AMD EPYC).", "CCSD(T) in a triple-zeta basis, and MP2 in a quadruple-zeta one, in the DFT code (5 atoms): 8 s on 4 vCPUs (AMD EPYC).", "PBE0-D3(BJ) single points of the two unrelaxed fragments, in the DFT code (9 atoms): 5 s on 4 vCPUs (AMD EPYC)."]}